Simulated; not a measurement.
{"formula": "HfSb", "space_group": "P2_13", "property": "phonon-limited electrical resistivity", "method": {"name": "Harmonic phonons and their coupling to the electrons by linear response in PBEsol, with spin–orbit coupling, and then the Boltzmann equation, whose result our own script scales to the converged plasma energy", "program": "dft", "known_error": "In our tests on 16 heavy metals it gave 0.6 to 1.3 times the measured resistivities, and typically 0.85 times."}, "notes": ["The mesh of phonons stands for a supercell 11 Å wide. The electrons' smearing of 0.4 eV, with which the phonons were calculated, can hide a weak charge-density wave. For the sums over the Fermi surface, the phonons and their coupling were interpolated onto a much denser mesh.", "The wire is a square one along an edge of the cubic cell, whose walls scatter every electron diffusely. Wires in other directions may differ: in our two tests on cubic metals, they gave up to 7% more in NiAl, and about twice as much in ReO₃.", "The mean free path isn't scaled to the converged plasma energy, and its convergence with the mesh for the Fermi surface wasn't checked. With an eighth of the points on the mesh for the Fermi surface, the resistivity comes out within 1%, and the wire's differs by under 1%. The full mesh's density of states is within 3% of the converged one. The phonons' own mesh wasn't refined.", "In our tests on 19 superconductors, which were without spin–orbit coupling, λ in PBEsol missed the value inferred from experiment by a factor of 1.4 on average.", "It's in PBEsol since we don't run r²SCAN's linear response with spin–orbit coupling.", "The remaining notes are on the crystal's structure and ground state.", "A real form can lie above another if it is made at high pressure or temperature. DFT can also misrank two forms, as r²SCAN puts rutile above anatase, and hcp Co above bcc."], "caution": "Some of these results are doubtful; see the notes after them.", "values": {"resistivity_300K_microohm_cm": 21, "resistivity_rise_300K_percent_per_K": 0.35, "resistivity_77K_microohm_cm": 3.7, "resistivity_of_8nm_wire_along_best_of_three_axes_300K_microohm_cm": 41, "current_weighted_mean_free_path_300K_nm": 9.6, "drude_lifetime_300K_fs": 16, "electronic_thermal_conductivity_by_wiedemann_franz_300K_W_per_m_K": 35, "plasma_energy_eV": 3.9, "root_mean_square_fermi_speed_1e6_m_per_s": 0.55, "states_of_both_spins_at_fermi_level_per_eV_per_atom": 0.41, "electron_phonon_coupling_lambda": 0.26, "transport_electron_phonon_coupling": 0.27, "phonon_energy_below_which_half_of_the_transport_coupling_lies_meV": 14, "phonon_energy_below_which_half_of_the_resistivity_at_77K_lies_meV": 13}, "structure": {"cell": {"a": 5.611}, "sites": [["Hf", "4a", 0.1061, 0.1061, 0.1061], ["Sb", "4a", 0.4068, 0.4068, 0.4068]], "relaxed_in": "r²SCAN", "starting_structure": "a calculated one from the Materials Project"}, "ground_state": {"method": "r²SCAN", "program": "dft", "energy_above_hull_meV_per_atom": 12, "magnetic_order": "none"}, "notes_on_the_results": {"notes": ["The values aren't for the structure given, but for the one to which it relaxes again in PBEsol without spin–orbit coupling, where its volume is 2.6% smaller.", "In μΩ cm, the resistivity is 1207 times the transport coupling, λ_tr, over the square of the plasma energy in eV, times 0.97 for how fully 300 K excites the phonons, and times 0.99 for the rest: the current favours the states that scatter least, and the bands change within kT of the Fermi level. The rise with temperature and the value at 77 K are by Ziman's formula, which at 77 K lay 10 to 80% above the full Boltzmann equation in our tests.", "The remaining notes are on the crystal's structure and ground state.", "The crystal lies 12 meV per atom above another structure of this formula, one from the Materials Project in space group Cmcm."]}, "run_times": {"this_property": ["PBEsol single point, 2 runs (8 atoms): 6 s (54 k-points) and 8 s (500 k-points) on 4 vCPUs.", "PBEsol relaxation (8 atoms, 250 k-points, 5 steps): 16 s on 4 vCPUs (Intel Xeon 6975P-C).", "PBEsol+SOC DFPT electron–phonon coupling with its ground state, Boltzmann resistivity and Eliashberg equations (8 atoms, 6×6×6 k-mesh, 2×2×2 q-mesh, 16×16×16 fine k- and q-mesh): 24 min on 60 vCPUs (Intel Xeon).", "Together these used 24 vCPU-hours."]}}